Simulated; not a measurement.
{"formula": "ZnIn2Te3Se", "space_group": "P1", "property": "point defect", "of": {"defect": "Se on Te's site", "site": ["Te", "1a", 0.393, 0.3567, 0.7263]}, "method": {"name": "HSE06 supercell at one k-point, with the atoms held where r²SCAN+rVV10 left them after a search in PBEsol, and corrected for its size", "program": "VASP 6.6.1, with our DFT code for the band gap and the permittivities, and pydefect 0.10.1 for the correction"}, "notes": ["Charges from +2 to −2 were calculated, in a supercell of 49 atoms whose images lie 11.3 Å apart. There, at one mean-value k-point, away from Γ, VASP relaxed 20 defect structures with PBEsol, and then, with r²SCAN+rVV10, the best at each charge that the defect held. A relaxation stops, often at its first step in the second functional, once it is predicted to gain under 4 meV more in the first or 8 meV in the second, and that gain is counted. One that runs out of steps may have up to 50 meV left. The size correction (after Kumagai and Oba) uses a static permittivity of 11.1 to 11.8 by axis. Of three sites it is on the one that is lowest at a charge of 0, by 0.00 and 0.04 eV in PBEsol. Its other charges were started only there, and on another site its levels may differ.", "An electron that might trap itself beside it wasn't sought. Only the nearest neighbours are listed, so longer bonds may be left out.", "The remaining notes are on the crystal's structure and ground state.", "The gap in r²SCAN+rVV10 is typically 20 to 30% too narrow, by our tests.", "With spin–orbit coupling a gap in r²SCAN+rVV10 is usually too narrow, so it needn't be nearer the real one than the gap without."], "structure": {"cell": {"a": 6.047, "b": 6.06, "c": 7.409, "alpha": 65.96, "beta": 65.98, "gamma": 89.43}, "sites": [["Zn", "1a", 0, 0, 0], ["In", "1a", 0.2355, 0.7572, 0.4841], ["In", "1a", 0.4818, 0.5195, 0.9975], ["Te", "1a", 0.393, 0.3567, 0.7263], ["Te", "1a", 0.6425, 0.1416, 0.2621], ["Te", "1a", 0.8585, 0.9348, 0.7283], ["Se", "1a", 0.0877, 0.6283, 0.247]], "relaxed_in": "r²SCAN+rVV10", "starting_structure": "a calculated one from the Open Quantum Materials Database"}, "values": {"host_band_gap_eV": 1.64, "stable_charges": [0], "transition_levels": []}, "ground_state": {"method": "r²SCAN+rVV10", "program": "our DFT code", "energy_above_hull_meV_per_atom": 9, "magnetic_order": "none"}, "notes_on_the_results": {"notes": ["VASP then ran HSE06 on one of the defect's structures and on the perfect cell, with the atoms held. Those are the states that were stable in r²SCAN or might become so, and the hybrid hasn't tested any other charge. The valence-band top is the perfect cell's highest level, moved by r²SCAN's step from its k-point to the true top, and the gap of 1.6 eV is HSE06's by our DFT code. These values leave out spin–orbit coupling, which narrows the ground state's gap by 0.21 eV.", "The defect is neutral at every Fermi level, with no level found in the gap. No positive state was found to be stable in the gap. No negative state was found to be stable in the gap.", "Counting from the valence-band top, the study from r²SCAN+rVV10's energies, in the same gap, has no level in the gap.", "At a charge of 0, it has 1 Zn at 2.48 Å and 2 In at 2.63 Å, where Te had 1 Zn at 2.65 Å and 2 In at 2.79 Å."], "on_the_method": {"known_error": "This sort of defect wasn't checked systematically, but donors' levels deeper than 0.1 eV were 0.3 eV from measured ones on average, and anion vacancies' 0.5 eV."}}, "run_times": {"this_property": ["Our DFT code, r²SCAN single point, 2 runs (7 atoms): 15 s (48 k-points) and 35 s (180 k-points) on 4 vCPUs (AMD EPYC).", "Our DFT code, r²SCAN single point with band energies (7 atoms, 48 k-points, bands at 196 k-points): 14 s on 16 vCPUs (AMD EPYC).", "Our DFT code, r²SCAN single point with band energies (7 atoms, 48 k-points, bands at 22 k-points): 16 s on 4 vCPUs (AMD EPYC).", "Our DFT code, HSE06 single point with band energies (7 atoms, 100 k-points, bands at 3 k-points): 2.4 min on 32 vCPUs (Intel Xeon).", "Our DFT code, r²SCAN single point with band energies (7 atoms, 100 k-points, bands at 4 k-points): 20 s on 4 vCPUs (Intel Xeon).", "Our DFT code, r²SCAN DFPT Γ-point phonons, permittivity and Born charges with their ground state (7 atoms, 120 k-points, 448-point k-mesh for the density and further k-points of its own for the field's response): 4.7 min on 16 vCPUs (Intel Xeon).", "pydefect, finite-size charge corrections, 16 runs: 2 s each on 4 vCPUs (Intel Xeon), summing to 32 s.", "Its runs, timed or not, include those on the perfect crystal, and the semilocal search for the defect's structures."]}}